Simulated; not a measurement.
{"formula": "Sr3Th3UN8", "space_group": "R-3m", "property": "refractive index and optical absorption", "method": {"name": "r²SCAN by independent particles, moved to HSE06's gap, without excitons, local fields, phonons or spin–orbit coupling", "program": "dft", "known_error": "In our tests on 54 crystals with direct gaps over 1.2 eV, it missed the refractive index measured below the gap by 3% on average, while Abbe numbers were about a quarter too high, and absorption near the edge was often only half the measured."}, "notes": ["The onsets share the error of HSE06's gap. In our three tests on gaps that end in an empty f level, HSE06 without spin–orbit coupling lay 0 to 1.1 eV above the measured optical gap.", "The remaining notes are on the crystal's structure and ground state.", "In our tests against measurement, r²SCAN bound U₂N₃ too strongly, by 0.12 to 0.15 eV per atom, though it had UN's formation energy right.", "The gap in r²SCAN is typically 20 to 30% too narrow, by our tests.", "With spin–orbit coupling a gap in r²SCAN is usually too narrow, so it needn't be nearer the real one than the gap without."], "caution": "Some of these results are doubtful; see the notes after them.", "values": {"refractive_index_at_long_wavelengths": 2.47, "electronic_permittivity": 6.12, "refractive_index_at_589_nm": 2.67, "refractive_index_at_589_nm_by_polarisation": {"across c": 2.78, "along c": 2.45}, "birefringence_at_long_wavelengths": 0.241, "birefringence_at_589_nm": 0.329, "abbe_number": null, "onset_of_direct_absorption_at_1_per_μm_eV": 2.65, "onset_above_band_gap_eV": 0.32, "onset_of_direct_absorption_at_10_per_μm_eV": 3.07, "direct_absorption_at_589_nm_per_μm": 0, "efficiency_of_an_ideal_solar_cell_0.5_μm_thick_by_direct_absorption_percent": 10.8}, "structure": {"cell": {"a": 7.321, "c": 18.124}, "sites": [["Sr", "9d", 0.5, 0, 0.5], ["Th", "9e", 0.5, 0, 0], ["U", "3a", 0, 0, 0], ["N", "6c", 0, 0, 0.2623], ["N", "18h", 0.1502, 0.8498, 0.0619]], "relaxed_in": "r²SCAN", "starting_structure": "a calculated one from the Alexandria database"}, "ground_state": {"method": "r²SCAN", "program": "dft", "energy_above_hull_meV_per_atom": 34, "magnetic_order": "none"}, "notes_on_the_results": {"notes": ["Every transition is moved up by 0.69 eV, which makes the least direct gap 2.34 eV, as in HSE06. That is also its band gap.", "The transition across r²SCAN's least direct gap, at Γ, is weak: its Kane energy 2|p|²/m is 0.05 eV, as a mean over polarisations (0.07 across c and 0.02 along c). That is summed over the 3 transitions within about 0.03 eV of the lowest. The first transition at that point whose mean Kane energy is 1 eV or more lies 2.70 eV higher.", "Direct absorption that is under 1 per μm, but can still matter in a thick piece, begins at the least direct gap of 2.34 eV.", "Some polarisation reaches 1 per μm at 2.63 eV, and at 2.86 eV all of them do, a spread of 0.23 eV. By axis, it is first reached at 2.63 eV across c and 2.86 eV along c.", "Up to 9 eV, the mean ε₂, smoothed by 0.1 eV, has peaks of 5.7 at 3.5 eV and 6.1 at 5.5 eV.", "The mean index rises by 0.2186 from 656 to 486 nm, for an Abbe number of 7.7, which doesn't count, since the crystal absorbs at or near those wavelengths.", "Sunlight (AM1.5G) offers 8.4 mA/cm² above the band gap of 2.34 eV, of which a film 500 nm thick on a mirror, with no reflection at its front, absorbs 5.8. With only the radiative loss of a perfect absorber with that gap, a film's efficiency would be 10.8%.", "With an empty 5f shell, the real absorption can begin far under HSE06's gap. UO₃'s begins about 1 eV under it (Wei et al., Chem. Sci. 16, 6744, 2025), and uranyl salts absorb from 2.5 eV (Skrodzki et al., Sci. Rep. 8, 11629, 2018), though our HSE06 gives UO₂F₂ a gap of 5.0 eV. If p, d or f levels of uranium form a band edge, spin–orbit coupling mixes them, which can brighten a weak or forbidden transition, though not one that parity forbids, and can shrink the spread between polarisations. r²SCAN misplaces the f levels of uranium, so the transitions from or to them are unreliable.", "Spin–orbit coupling, which is left out, narrows the least direct gap by 0.38 eV, and may move the onsets by as much. The absorption at 589 nm could then be much stronger. A solar cell's efficiency could be far from this one."]}, "run_times": {"this_property": ["HSE06 single point (15 atoms, 4×4×4 k-mesh): 85 s on 16 vCPUs (Intel Xeon).", "r²SCAN single point with independent-particle optics (15 atoms, 4×4×4 k-mesh, 179 bands, k·p interpolation between the k-points): 2.1 min on 4 vCPUs (Intel Xeon).", "r²SCAN single point with independent-particle optics (15 atoms, 4×4×4 k-mesh, 1 k-point for the optics, 87 empty bands): 43 s on 4 vCPUs (Intel Xeon).", "Together these used 34 vCPU-minutes."]}}